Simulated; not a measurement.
{"formula": "CsCdHfF7", "space_group": "Cmcm", "property": "orbital make-up of the electronic states", "method": {"name": "r²SCAN, with Löwdin's projections of the states", "program": "our DFT code", "known_error": "In our tests on 61 crystals, our DFT code and VASP agreed within 0.05 eV on a centre and 1 point on a share nine times in ten, but another choice of orbitals often changes a share by 10 to 60% of itself, and typically moves a centre by 0.1 eV, or by 0.3 for an early metal's d and 0.7 for a metal's p."}, "notes": ["Our DFT code projects the states on free atoms' orbitals, made orthogonal by Löwdin's method, and our own script averages over energy, so counts and shares are approximate.", "A shell's centre is the mean energy of the middle 80% of its filled states, over all its element's atoms, and its marks are the means around their 10% and 90% points. Its count includes its share of the bonds, so a formally empty shell has one too.", "What a shell has below the lowest energy that is counted, as in the 2s bands of N, O and F, is left out, so its count can be short.", "In our tests against measurement (in arXiv:1505.05245 and arXiv:2007.11150), r²SCAN put the d states of Zn and Cd 1.6 to 3.2 eV too high.", "Energies are from the valence-band top, and states are counted down to −12 eV, or −17 for Cs 5p and Cd 4d. A shell may have gaps between its marks, so its centre is a mean and needn't be a level. Weight in a distant band can pull a mark far out, and the centre too.", "The shares of the highest filled and the lowest empty state are means over any states that are degenerate with them. Those within 0.3 eV can differ, since a flatter band nearby can outweigh that state.", "The empty d shell of Cs isn't projected on, so the other atoms' shares take in part of that weight.", "These states are calculated without spin–orbit coupling, which would split Cs 5p and Hf 5d.", "The remaining notes are on the crystal's structure and ground state.", "The gap of a halide in r²SCAN is typically 25 to 35% too narrow, by our tests."], "caution": "Some of these results are doubtful; see the notes after them.", "values": {"filled_shells": {"Cs 5p": {"electrons_per_atom": 6.0, "centre_eV": -4.18, "lower_mark_eV": -4.7, "upper_mark_eV": -2.4}, "Cd 4d": {"electrons_per_atom": 10.0, "centre_eV": -4.66, "lower_mark_eV": -5.3, "upper_mark_eV": -2.0}, "Hf 5d": {"electrons_per_atom": 1.4, "centre_eV": -2.88, "lower_mark_eV": -4.5, "upper_mark_eV": -1.9}, "F 2p": {"electrons_per_atom": 5.7, "centre_eV": -1.84, "lower_mark_eV": -3.8, "upper_mark_eV": -0.6}}, "shares_within_0.3_eV_of_the_valence_band_top_percent": {"F 2p": 93, "Cd 4d": 6, "the rest": 1}, "shares_within_0.3_eV_of_the_conduction_band_bottom_percent": {"F 2p": 5, "Hf 5d": 3, "the rest": 92}, "shares_of_the_highest_filled_state_percent": {"F 2p": 90, "Cd 4d": 8, "the rest": 1}, "shares_of_the_lowest_empty_state_percent": {"F 2p": 4, "Hf 5d": 3, "the rest": 94}}, "structure": {"cell": {"a": 6.792, "b": 11.354, "c": 8.594}, "sites": [["Cs", "4a", 0, 0, 0], ["Cd", "4c", 0, 0.309, 0.25], ["Hf", "4c", 0, 0.6904, 0.25], ["F", "4c", 0, 0.5105, 0.25], ["F", "8f", 0, 0.3025, 0.5155], ["F", "8g", 0.1773, 0.8424, 0.25], ["F", "8g", 0.2054, 0.143, 0.25]], "relaxed_in": "r²SCAN", "starting_structure": "a guess, made by putting other elements into another crystal's structure, and relaxing or resizing it with learned potentials"}, "ground_state": {"method": "r²SCAN", "program": "our DFT code", "energy_above_hull_meV_per_atom": 0, "magnetic_order": "none"}, "notes_on_the_results": {"notes": ["The highest energy at which Cs 5p holds most of the states is −4.03 eV, with no empty range between that and the next filled states.", "The rest of the states lies in shells that aren't named, such as most elements' outer s, or in no orbital, as between the atoms. At the conduction-band bottom it is so large that the named shells are a poor description. Most metals' empty p shells aren't projected on, so their neighbours' counts and shares take in part of that weight."]}, "run_times": {"this_property": ["Our DFT code, r²SCAN single point with density of states (20 atoms, 75 k-points, 700-point k-mesh for the density of states): 52 s on 16 vCPUs (Intel Xeon)."]}}